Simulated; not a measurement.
{"formula": "ScTaFe4", "space_group": "F-43m", "property": "optical response and colour of a metal", "method": {"name": "r²SCAN", "program": "dft", "known_error": "In our tests on 21 metals, its reflectance near 633 nm missed the measured one by 4 percentage points in the median, but by 19 to 28 in copper, TiN and AuAl₂, and in an earlier test by 38 in VN."}, "notes": ["The spectrum is that of independent particles, without local fields or spin–orbit coupling. The free electrons' damping isn't calculated, but taken as 0.1 eV. The transitions between bands are smeared by 0.1 eV, and their lifetimes, which would smooth peaks and dips, are left out.", "A reflectance is a flat surface's at normal incidence, and the colour is that of its mirror reflection in daylight. They and ε are means over polarisations. The film is free-standing and has that mean ε, and the sunlight is AM1.5G. The sphere is far smaller than the wavelength, and a value for a range is a mean over photon energy.", "These are the figures of the magnetic order that is given, and can change much with that order. The plasma energy and colour can be far off if the moments are false.", "The lowest plasmon is taken as the first energy at which ε₁ rises through zero with an ε₂ under 2, or under 5 if that zero is sharp. The strongest peak of energy loss can lie far higher. Over 8 eV ε₁ often grazes zero, so the plasmon can be many eV wide, and another zero could have counted. Its energy hasn't been tested against measurement.", "The remaining notes are on the crystal's structure and ground state.", "r²SCAN puts the magnetic metals Cr, Fe and Co too low in energy beside many of their compounds, so one that has been made can seem unstable, most of all where that element is among its competing phases.", "The magnetic orders were compared without spin–orbit coupling, which is strong on Ta, and can change which is lowest.", "r²SCAN can give a metal moments that are too large, or that the real one lacks, and can choose the wrong order."], "structure": {"cell": {"a": 6.941}, "sites": [["Sc", "4a", 0, 0, 0], ["Ta", "4c", 0.25, 0.25, 0.25], ["Fe", "16e", 0.625, 0.625, 0.625]], "relaxed_in": "r²SCAN", "starting_structure": "a calculated one from the Alexandria database"}, "values": {"unscreened_plasma_energy_of_free_electrons_eV": 3.84, "lowest_plasmon_eV": 9.52, "interband_onset_eV": null, "reflectance_percent": {"450 nm": 56, "550 nm": 60, "633 nm": 62, "650 nm": 62}, "permittivity_at_633_nm": {"ε1": -1.1, "ε2": 33}, "interband_ε2": {"0.5 eV": 29, "0.75 eV": 36, "1 eV": 39, "1.25 eV": 29, "1.5 eV": 36, "2 eV": 31, "3 eV": 16, "5 eV": 9.1}, "plasmonic_quality_−ε1/ε2_at_633_nm": 0.03, "colour_CIELAB": {"L*": 82, "a*": 0, "b*": 4, "C*": 4}, "sunlight_absorbed_by_an_opaque_piece_percent": 41, "daylight_through_a_10_nm_film_percent": 16, "absorption_of_a_small_sphere_in_water_um2_per_um3": {"400 to 700 nm": 12, "700 to 1350 nm": 3.5}, "mean_interband_ε2_from_800_to_2500_nm": 34}, "ground_state": {"method": "r²SCAN", "program": "dft", "energy_above_hull_meV_per_atom": 10, "magnetic_order": "ferrimagnetic"}, "notes_on_the_results": {"notes": ["The mean ε₁ first rises through zero at 0.58 eV, but with an ε₂ of 37 that is too damped to count as a plasmon. The lowest zero that is sharp, or has little loss, is the plasmon at 9.52 eV.", "Up to 8 eV, the mean ε₂ of the transitions between bands has local peaks of 39 at 0.9 eV and 35 at 1.7 eV. It is already over 1 at 0.3 eV, the lowest energy that is looked at, so no onset is given. A clear window, in which it stays under 1 just above the plasmon, is looked for only where the plasmon lies under 5 eV.", "The absorption of a small sphere of it in water has no strong, clear peak between 0.5 and 5 eV, but rises to 59 μm² per μm³ by 5 eV. The sphere's plasmon needs ε₁ near −3.5 and a small ε₂."]}, "run_times": {"this_property": ["r²SCAN single point with independent-particle optics (6 atoms, 1,024 k-points, 107 bands, k·p interpolation between the k-points, spin-polarised): 86 s on 4 vCPUs (AMD EPYC)."]}}